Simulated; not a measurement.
{"formula": "La6Rh2In", "space_group": "C2/m", "property": "optical response and colour of a metal", "method": {"name": "r²SCAN", "program": "dft", "known_error": "In our tests on 21 metals, its reflectance near 633 nm missed the measured one by 4 percentage points in the median, but by 19 to 28 in copper, TiN and AuAl₂, and in an earlier test by 38 in VN."}, "notes": ["The spectrum is that of independent particles, without local fields or spin–orbit coupling. The free electrons' damping isn't calculated, but taken as 0.1 eV. The transitions between bands are smeared by 0.1 eV, and their lifetimes, which would smooth peaks and dips, are left out.", "A reflectance is a flat surface's at normal incidence, and the colour is that of its mirror reflection in daylight. They and ε are means over polarisations. The film is free-standing and has that mean ε, and the sunlight is AM1.5G. The sphere is far smaller than the wavelength, and a value for a range is a mean over photon energy.", "r²SCAN misplaces the f levels of La, so the transitions from or to them are unreliable.", "The lowest plasmon is taken as the first energy at which ε₁ rises through zero with an ε₂ under 2, or under 5 if that zero is sharp. The strongest peak of energy loss can lie far higher. Over 8 eV ε₁ often grazes zero, so the plasmon can be many eV wide, and another zero could have counted. Its energy hasn't been tested against measurement."], "values": {"unscreened_plasma_energy_of_free_electrons_eV": 2.8, "least_unscreened_plasma_energy_over_polarisations_eV": 2.7, "polarisation_of_plasmon_and_onset": "none, as they are those of the mean ε", "lowest_plasmon_eV": 10.96, "interband_onset_eV": null, "reflectance_percent": {"450 nm": 53, "550 nm": 57, "633 nm": 59, "650 nm": 59}, "permittivity_at_633_nm": {"ε1": -4.3, "ε2": 22}, "interband_ε2": {"0.5 eV": 68, "0.75 eV": 61, "1 eV": 47, "1.25 eV": 32, "1.5 eV": 25, "2 eV": 21, "3 eV": 12, "5 eV": 7.3}, "plasmonic_quality_−ε1/ε2_at_633_nm": 0.2, "colour_CIELAB": {"L*": 81, "a*": -1, "b*": 4, "C*": 4}, "sunlight_absorbed_by_an_opaque_piece_percent": 39, "daylight_through_a_10_nm_film_percent": 23, "width_of_hyperbolic_range_eV": 0.0, "absorption_of_a_small_sphere_in_water_um2_per_um3": {"400 to 700 nm": 17, "700 to 1350 nm": 4.7}, "mean_interband_ε2_from_800_to_2500_nm": 45}, "structure": {"cell": {"a": 11.089, "b": 5.153, "c": 9.409, "beta": 96.36}, "sites": [["La", "4i", 0.0856, 0, 0.3616], ["La", "4i", 0.3012, 0, 0.8887], ["La", "4i", 0.3937, 0, 0.3288], ["Rh", "4i", 0.2583, 0, 0.6177], ["In", "2a", 0, 0, 0]], "relaxed_in": "r²SCAN", "starting_structure": "a calculated one from the Alexandria database"}, "ground_state": {"method": "r²SCAN", "program": "dft", "energy_above_hull_meV_per_atom": 60, "magnetic_order": "none"}, "notes_on_the_results": {"notes": ["The free electrons' plasma energy is 2.80 eV (2.9 along b, 2.8 at 42° from c and 2.7 at 35° from a). The mean ε₁ first rises through zero at 0.57 eV, but with an ε₂ of 68 that is too damped to count as a plasmon. The lowest zero that is sharp, or has little loss, is the plasmon at 10.96 eV.", "The mean ε₂ of the transitions between bands is already over 1 at 0.3 eV, the lowest energy that is looked at, so no onset is given. A clear window, in which it stays under 1 just above the plasmon, is looked for only where the plasmon lies under 5 eV.", "At 633 nm, depending on the polarisation, the reflectance runs from 57 to 62%, a contrast of 4 points by the unrounded values.", "The absorption of a small sphere of it in water has no strong, clear peak between 0.5 and 5 eV, but rises to 73 μm² per μm³ by 5 eV. The sphere's plasmon needs ε₁ near −3.5 and a small ε₂.", "From 0.38 eV to 1.79 eV, ε₁ is negative for one polarisation and positive for another. But to count as hyperbolic it has to be larger in size than ε₂ in both, and no such range is 0.05 eV wide. Within that stretch it comes nearest at 0.55 eV, where ε is −11 + 54i at 6° from a and 18 + 93i nearly perpendicular to the ab plane."]}, "run_times": {"this_property": ["r²SCAN single point with independent-particle optics (9 atoms, 240 k-points, 213 bands, k·p interpolation between the k-points): 3.3 min on 4 vCPUs (AMD EPYC)."]}}